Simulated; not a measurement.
{"material": "amorphous SiO₂/largely crystalline HfO₂ with an oxide layer of 75% Dy and 25% Ta", "family": "dipole layers between amorphous silica and largely crystalline hafnia", "design": {"dopant": "Dy", "codopant": "Ta", "share": 25}, "added_cations_1e14_per_cm2": {"Dy": 5.44, "Ta": 1.81}, "method": "Learned potentials made this structure. NEP89 quenched the two films, and PET-MAD relaxed them, and then, with every mass set to 25 u, melted the middle of the stack at 5000 K, held it at 3200 K for 4.5 ps, cooled it to 1400 K in 9 ps and then to 100 K, and relaxed it. r²SCAN in our DFT code at 500 eV (PAW, Γ point, dipole correction) then relaxed it for up to 12 steps, towards 0.12 eV/Å. Atoms tagged 0 stayed where the potentials put them, and those tagged 2 moved as one body. The undoped stacks' and crystalline oxides' values were calculated beforehand in our DFT code, with the same PAW files. A threshold shift is the vacuum step of a blank, which is the same stack with a layer of HfO₂, less this stack's. The learned potential is poor for open 4f shells, so it melted Y in place of Dy, and only the DFT relaxation tells the two apart. There Dy is trivalent, with its 4f electrons held in the core, so their levels are left out of the gap.", "check_against_measurements": "This method missed its check: for six elements, differences between mean shifts were 0.32 V off, where 0.25 was allowed and predicting no change gives 0.44. That supports a large change's direction, and not its size. The other quantities are unchecked. Measured with Dy alone, in other stacks: about −0.25 V from a 1 nm cap, of which an unknown share reached the interface (Van Elshocht et al., Journal of Vacuum Science and Technology B 27, 209, 2009).", "limits": "There is no silicon channel, gate metal or fixed charge, and the layer was put at the interface by hand. The potentials have no explicit long-range electrostatics. PET-MAD's energies favour large dipoles more than r²SCAN's do, so it probably exaggerates differences between layers. The slab's free faces can set its gap. The melt's height is fixed by an assumed volume for each oxide, which the added thickness mostly repeats.", "note": "This is one small glass. Its step scatters from glass to glass by 0.6 to 1.2 V, depending on the layer, so only the mean of many is a prediction. A state's shares are as our DFT code divides it among the atoms, and another division would give other shares.", "caution": "Some of these results are doubtful; see the notes after them.", "zero_of_the_shifts": "The blank only adds HfO₂ to HfO₂, which should shift nothing, yet its vacuum step lies 0.26 ± 0.05 V from that of the stack with no layer, for an unknown cause. So the zero of these shifts is unsure by about that much, and those from the blank were mostly more negative than the measured ones.", "threshold_shift_of_all_cells_V": {"mean": -0.302, "standard_error": 0.072, "cells": 127, "mean_from_the_stack_with_no_layer": -0.039}, "r2SCAN": {"vacuum_step_hafnia_less_silica_eV": 0.401, "slab_gap_eV": 4.242, "highest_filled_state_shares": {"Si": 0.0, "O": 0.95, "Hf": 0.04, "Dy": 0.0, "Ta": 0.01}, "lowest_empty_state_shares": {"Si": 0.0, "O": 0.46, "Hf": 0.53, "Dy": 0.0, "Ta": 0.01}, "threshold_shift_V": -0.798, "largest_force_left_eV_per_angstrom": 0.077, "dopants": {"Dy": {"effective_coordination_number": 5.12, "oxygen_bond_angstrom": 2.24, "share_of_its_oxygens_on_Si": 0.48, "share_of_its_oxygens_on_Hf": 0.48}, "Ta": {"effective_coordination_number": 5.17, "oxygen_bond_angstrom": 1.949, "share_of_its_oxygens_on_Si": 0.17, "share_of_its_oxygens_on_Hf": 0.58}}, "Si_O_Si_bridges": 41, "oxygens_on_one_Si": 14, "O_O_bonds": 0}, "structure_from_the_learned_potentials": {"cell_angstrom": [10.5, 10.5, 30.0], "elements": "Si O O Si Si Si Si O O Si Si O Si O O O O O O Si O O Si O O O O Si O Si O Si O O O O O O Si O O O Si O Si O Si Si O Si O Si Si O O Si O O O O O O O Si O Si O O O O O O O O O O Hf O O O O O O Hf Hf O Hf Hf Hf Hf O Hf O O Hf Hf Hf O O O O O O Hf Hf O O O O O O O Hf O O Hf O O O O O Hf O Hf O O O O O O O Hf O Hf O Hf Hf O O O Hf O Hf Hf Dy O O O O O O O Dy Dy Ta Dy O O O Ta O Dy O O Dy O", "tags": "1110011111001010100011011001101010001010101110000111001010011011011101011112112112111111121112112111212211211121221112212111221212211211211122111111111111111111111111", "positions_angstrom": [[8.663, 1.218, 12.631], [4.205, 4.704, 10.489], [4.127, 7.323, 11.117], [3.596, 3.694, 6.455], [5.059, 10.08, 8.275], [9.037, 4.706, 11.594], [3.317, 5.924, 11.071], [8.556, 10.33, 11.787], [8.975, 4.446, 13.18], [0.941, 9.191, 13.408], [6.963, 6.134, 8.042], [6.933, 4.547, 8.333], [9.678, 9.622, 10.864], [4.485, 0.013, 5.064], [7.983, 3.904, 15.653], [4.47, 0.942, 7.578], [5.076, 4.254, 14.115], [0.477, 1.61, 7.722], [4.698, 9.013, 7.127], [1.615, 8.083, 6.914], [2.656, 5.648, 12.536], [10.178, 5.847, 9.164], [4.222, 6.594, 6.408], [0.164, 4.614, 11.295], [8.297, 3.748, 10.511], [10.227, 4.294, 7.064], [6.672, 10.283, 8.441], [4.984, 8.684, 11.093], [3.388, 6.161, 14.888], [5.058, 1.201, 6.061], [2.14, 8.077, 13.415], [3.952, 9.093, 5.663], [10.12, 0.005, 9.588], [4.401, 7.62, 5.127], [2.312, 8.982, 5.704], [0.42, 6.954, 6.841], [6.592, 10.157, 15.416], [8.428, 6.353, 7.34], [4.3, 3.338, 9.547], [5.656, 6.439, 7.15], [0.386, 9.183, 11.87], [4.059, 3.789, 8.002], [4.901, 5.622, 15.008], [3.6, 2.055, 10.145], [7.338, 3.317, 9.288], [4.502, 2.638, 5.611], [7.608, 0.792, 7.542], [0.862, 3.185, 7.539], [8.03, 2.126, 8.414], [7.686, 7.412, 10.679], [4.994, 1.644, 14.128], [0.863, 5.025, 9.885], [9.959, 5.845, 7.58], [2.048, 3.235, 6.439], [8.935, 8.322, 10.261], [10.395, 0.1, 7.976], [6.835, 7.0, 9.376], [1.39, 3.783, 8.966], [3.802, 5.15, 5.806], [4.65, 9.556, 9.749], [1.173, 0.247, 13.867], [8.996, 0.065, 7.113], [2.861, 3.049, 15.1], [4.055, 2.956, 14.066], [0.916, 9.347, 7.714], [2.179, 6.494, 13.862], [5.897, 2.821, 9.885], [6.525, 8.24, 11.496], [6.688, 1.162, 6.226], [2.05, 6.08, 10.085], [2.917, 7.122, 7.322], [8.29, 6.147, 11.462], [4.077, 2.518, 20.791], [0.898, 4.052, 20.253], [10.202, 9.622, 19.948], [6.865, 0.336, 24.936], [10.395, 7.396, 16.38], [8.815, 6.466, 15.47], [8.795, 6.113, 23.296], [0.026, 5.048, 16.903], [9.842, 1.43, 17.292], [10.059, 4.072, 22.554], [6.873, 8.341, 17.837], [0.639, 0.58, 18.821], [6.315, 10.283, 17.442], [7.925, 0.009, 18.839], [3.626, 1.173, 19.248], [7.13, 4.841, 20.404], [0.331, 2.488, 21.513], [5.393, 5.913, 23.805], [9.224, 7.794, 21.183], [5.739, 2.186, 21.955], [8.454, 4.088, 18.521], [3.706, 9.504, 23.764], [4.934, 8.845, 20.189], [10.466, 6.007, 21.933], [7.732, 7.691, 22.589], [2.649, 5.176, 17.891], [5.982, 6.799, 14.766], [6.834, 2.867, 20.219], [6.777, 4.914, 24.779], [3.764, 8.716, 15.554], [0.497, 7.614, 23.059], [5.625, 9.955, 23.745], [2.587, 6.764, 19.297], [6.831, 8.345, 20.702], [7.539, 2.779, 22.846], [6.471, 5.98, 22.008], [1.952, 2.03, 18.311], [3.397, 7.742, 21.164], [2.117, 2.576, 22.68], [0.745, 6.639, 19.963], [2.869, 0.648, 22.508], [6.191, 7.983, 23.916], [3.77, 5.251, 20.13], [10.144, 5.137, 18.945], [6.212, 5.618, 18.896], [6.51, 0.368, 22.128], [4.751, 4.2, 22.782], [4.473, 2.684, 18.139], [3.639, 6.644, 24.307], [3.063, 4.151, 21.74], [0.23, 3.183, 14.972], [8.492, 8.613, 19.267], [8.674, 9.37, 23.207], [10.018, 0.904, 22.651], [9.935, 2.02, 12.101], [9.03, 2.5, 24.885], [2.406, 9.952, 18.954], [1.966, 5.739, 22.273], [4.586, 1.39, 23.332], [10.154, 0.107, 15.728], [1.442, 10.379, 16.62], [8.307, 1.028, 23.766], [3.993, 10.343, 21.136], [10.31, 9.412, 22.012], [8.431, 4.155, 23.98], [5.416, 0.049, 19.278], [1.658, 1.079, 20.702], [9.788, 1.848, 19.888], [2.589, 7.771, 23.063], [1.584, 9.703, 22.812], [8.193, 2.079, 18.66], [4.508, 4.546, 18.329], [6.977, 1.95, 14.967], [8.902, 0.933, 14.275], [8.955, 5.412, 20.582], [4.238, 0.152, 17.223], [9.179, 6.918, 18.168], [4.059, 8.006, 18.518], [7.16, 1.831, 12.61], [1.651, 7.657, 17.427], [7.16, 6.359, 16.947], [1.653, 3.466, 16.77], [2.932, 9.256, 17.12], [1.216, 2.361, 13.189], [3.355, 2.734, 12.618], [9.554, 9.161, 16.986], [10.454, 8.74, 14.655], [9.495, 4.672, 15.01], [0.79, 6.096, 14.583], [5.395, 8.892, 14.269], [6.938, 1.703, 17.135], [5.23, 5.179, 16.532], [5.003, 1.448, 11.751], [4.681, 9.751, 12.278]]}, "structure_after_r2SCAN": {"cell_angstrom": [10.5, 10.5, 30.0], "elements": "Si O O Si Si Si Si O O Si Si O Si O O O O O O Si O O Si O O O O Si O Si O Si O O O O O O Si O O O Si O Si O Si Si O Si O Si Si O O Si O O O O O O O Si O Si O O O O O O O O O O Hf O O O O O O Hf Hf O Hf Hf Hf Hf O Hf O O Hf Hf Hf O O O O O O Hf Hf O O O O O O O Hf O O Hf O O O O O Hf O Hf O O O O O O O Hf O Hf O Hf Hf O O O Hf O Hf Hf Dy O O O O O O O Dy Dy Ta Dy O O O Ta O Dy O O Dy O", "tags": "1110011111001010100011011001101010001010101110000111001010011011011101011112112112111111121112112111212211211121221112212111221212211211211122111111111111111111111111", "positions_angstrom": [[8.497, 1.27, 12.592], [4.179, 4.7, 10.504], [4.1, 7.321, 11.125], [3.596, 3.694, 6.455], [5.059, 10.08, 8.275], [9.011, 4.706, 11.608], [3.288, 5.923, 11.09], [8.401, 10.431, 11.663], [8.936, 4.46, 13.192], [0.774, 9.229, 13.452], [6.963, 6.134, 8.042], [6.933, 4.547, 8.333], [9.572, 9.673, 10.85], [4.485, 0.013, 5.064], [7.831, 3.885, 15.602], [4.47, 0.942, 7.578], [4.894, 4.379, 14.072], [0.477, 1.61, 7.722], [4.698, 9.013, 7.127], [1.615, 8.083, 6.914], [2.604, 5.684, 12.546], [10.177, 5.847, 9.16], [4.222, 6.594, 6.408], [0.135, 4.608, 11.293], [8.274, 3.759, 10.51], [10.227, 4.294, 7.064], [6.672, 10.283, 8.441], [4.958, 8.682, 11.101], [3.194, 6.227, 14.934], [5.058, 1.201, 6.061], [1.954, 8.091, 13.42], [3.952, 9.093, 5.663], [10.114, 0.014, 9.582], [4.401, 7.62, 5.127], [2.312, 8.982, 5.704], [0.42, 6.954, 6.841], [6.314, 10.272, 15.45], [8.428, 6.353, 7.34], [4.288, 3.342, 9.548], [5.656, 6.439, 7.15], [0.202, 9.223, 11.922], [4.059, 3.789, 8.002], [4.711, 5.695, 15.036], [3.584, 2.042, 10.098], [7.322, 3.316, 9.292], [4.502, 2.638, 5.611], [7.608, 0.792, 7.542], [0.862, 3.185, 7.539], [8.03, 2.126, 8.414], [7.655, 7.416, 10.68], [4.828, 1.759, 14.076], [0.849, 5.018, 9.894], [9.959, 5.845, 7.58], [2.048, 3.235, 6.439], [8.868, 8.358, 10.233], [10.395, 0.1, 7.976], [6.816, 6.992, 9.372], [1.39, 3.783, 8.966], [3.802, 5.15, 5.806], [4.641, 9.545, 9.742], [1.059, 0.278, 13.863], [8.996, 0.065, 7.113], [2.678, 3.155, 14.989], [3.892, 3.071, 13.978], [0.916, 9.347, 7.714], [2.015, 6.504, 13.85], [5.878, 2.825, 9.871], [6.491, 8.234, 11.49], [6.688, 1.162, 6.226], [2.038, 6.073, 10.083], [2.917, 7.122, 7.322], [8.285, 6.161, 11.454], [3.731, 2.721, 20.749], [0.66, 4.195, 20.286], [9.838, 9.794, 19.968], [6.509, 0.52, 24.932], [10.135, 7.494, 16.422], [8.64, 6.468, 15.499], [8.438, 6.296, 23.292], [-0.126, 5.126, 16.93], [9.38, 1.449, 17.281], [9.703, 4.256, 22.551], [6.59, 8.466, 17.818], [0.248, 0.744, 18.821], [5.976, 10.429, 17.467], [7.563, 0.151, 18.85], [3.225, 1.376, 19.224], [6.81, 5.039, 20.45], [-0.019, 2.659, 21.529], [5.036, 6.097, 23.802], [8.878, 7.931, 21.181], [5.372, 2.381, 21.955], [8.151, 4.236, 18.433], [3.349, 9.688, 23.76], [4.601, 9.072, 20.222], [10.114, 6.188, 21.931], [7.375, 7.875, 22.586], [2.497, 5.46, 17.858], [5.767, 6.903, 14.825], [6.442, 3.085, 20.176], [6.421, 5.098, 24.776], [3.467, 8.842, 15.586], [0.141, 7.797, 23.056], [5.269, 10.139, 23.742], [2.287, 6.965, 19.313], [6.495, 8.538, 20.694], [7.182, 2.963, 22.842], [6.128, 6.169, 22.006], [1.503, 2.199, 18.292], [3.075, 7.945, 21.173], [1.76, 2.76, 22.677], [0.439, 6.75, 19.939], [2.513, 0.831, 22.505], [5.834, 8.167, 23.912], [3.473, 5.455, 20.152], [9.867, 5.211, 18.941], [5.963, 5.839, 18.926], [6.154, 0.552, 22.125], [4.394, 4.383, 22.779], [3.883, 2.934, 18.012], [3.282, 6.828, 24.304], [2.694, 4.338, 21.719], [0.079, 3.162, 15.1], [8.158, 8.755, 19.259], [8.317, 9.554, 23.203], [9.661, 1.088, 22.647], [9.798, 2.07, 12.145], [8.673, 2.684, 24.882], [2.04, 10.146, 18.958], [1.609, 5.922, 22.27], [4.229, 1.574, 23.328], [9.862, 0.187, 15.759], [1.127, 10.533, 16.632], [7.951, 1.212, 23.763], [3.633, 10.564, 21.126], [9.953, 9.586, 22.029], [8.075, 4.339, 23.977], [5.049, 0.264, 19.277], [1.303, 1.267, 20.691], [9.425, 2.062, 19.872], [2.232, 7.955, 23.06], [1.227, 9.886, 22.808], [7.819, 2.251, 18.64], [4.266, 4.74, 18.382], [6.79, 1.986, 14.965], [8.67, 0.915, 14.223], [8.658, 5.512, 20.558], [3.889, 0.345, 17.22], [8.906, 7.011, 18.176], [3.746, 8.255, 18.544], [7.004, 1.901, 12.57], [1.358, 7.827, 17.467], [6.951, 6.459, 16.968], [1.648, 3.661, 16.776], [2.626, 9.424, 17.136], [1.077, 2.394, 13.275], [3.195, 2.781, 12.542], [9.245, 9.229, 16.99], [10.276, 8.79, 14.692], [9.366, 4.677, 15.055], [0.625, 6.03, 14.501], [5.127, 8.959, 14.333], [6.517, 1.864, 17.15], [5.046, 5.223, 16.55], [4.893, 1.454, 11.766], [4.617, 9.75, 12.274]]}, "notes_on_the_results": {"known_limit": "Where our DFT code holds a lanthanide's 4f shell in the core, it uses pslibrary's PAW files with an added f projector. That projector was set by agreement with VASP, so a repeat in VASP isn't wholly independent. "}, "run_times": ["melt and quench of 2 cells with the learned potential PET-MAD, 64 runs (166 atoms): 2,088 to 6,981 s each on 4 vCPUs (AMD EPYC, Intel Xeon).", "r²SCAN relaxation in our DFT code, 127 runs (166 atoms): 126 to 1,321 s each on 16 vCPUs (AMD EPYC, Intel Xeon).", "HSE06 single point in our DFT code, 4 runs (166 atoms): 553 to 970 s each on 16 vCPUs (AMD EPYC, Intel Xeon)."]}